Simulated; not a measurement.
{"material": "amorphous SiO₂/largely crystalline HfO₂ with an oxide layer of U", "family": "dipole layers between amorphous silica and largely crystalline hafnia", "design": {"dopant": "U", "codopant": null, "share": 50}, "added_cations_1e14_per_cm2": {"U": 7.26}, "method": "Learned potentials made this structure. NEP89 quenched the two films, and PET-MAD relaxed them, and then, with every mass set to 25 u, melted the middle of the stack at 5000 K, held it at 3200 K for 4.5 ps, cooled it to 1400 K in 9 ps and then to 100 K, and relaxed it. r²SCAN at 500 eV (PAW, Γ point, dipole correction) then relaxed it for up to 12 steps, towards 0.12 eV/Å. Atoms tagged 0 stayed where the potentials put them, and those tagged 2 moved as one body. The undoped stacks' and crystalline oxides' values were calculated beforehand in the DFT code, with the same PAW files. A threshold shift is the vacuum step of a blank, which is the same stack with a layer of HfO₂, less this stack's.", "check_against_measurements": "This method missed its check: for six elements, differences between mean shifts were 0.32 V off, where 0.25 was allowed and predicting no change gives 0.44. That supports a large change's direction, and not its size. The other quantities are unchecked. No measured shift was compared for U.", "limits": "There is no silicon channel, gate metal or fixed charge, and the layer was put at the interface by hand. The potentials have no explicit long-range electrostatics. PET-MAD's energies favour large dipoles more than r²SCAN's do, so it probably exaggerates differences between layers. The slab's free faces can set its gap. The melt's height is fixed by an assumed volume for each oxide, which the added thickness mostly repeats.", "note": "This is one small glass. Its step scatters from glass to glass by 0.6 to 1.2 V, depending on the layer, so only the mean of many is a prediction. A state's shares are as the DFT code divides it among the atoms, and another division would give other shares.", "zero_of_the_shifts": "The blank only adds HfO₂ to HfO₂, which should shift nothing, yet its vacuum step lies 0.26 ± 0.05 V from that of the stack with no layer, for an unknown cause. So the zero of these shifts is unsure by about that much, and those from the blank were mostly more negative than the measured ones.", "threshold_shift_of_all_cells_V": {"mean": -0.264, "standard_error": 0.067, "cells": 119, "mean_from_the_stack_with_no_layer": -0.005}, "r2SCAN": {"vacuum_step_hafnia_less_silica_eV": -2.135, "slab_gap_eV": 1.482, "highest_filled_state_shares": {"O": 0.85, "Si": 0.02, "Hf": 0.01, "U": 0.12}, "lowest_empty_state_shares": {"O": 0.1, "Si": 0.0, "Hf": 0.0, "U": 0.89}, "threshold_shift_V": 0.277, "largest_force_left_eV_per_angstrom": 0.149, "dopants": {"U": {"effective_coordination_number": 4.42, "oxygen_bond_angstrom": 2.018, "share_of_its_oxygens_on_Si": 0.08, "share_of_its_oxygens_on_Hf": 0.69}}, "Si_O_Si_bridges": 44, "oxygens_on_one_Si": 8, "O_O_bonds": 0}, "structure_from_the_learned_potentials": {"cell_angstrom": [10.5, 10.5, 31.0], "elements": "O O Si O Si O O O O O Si Si O O O O O O O Si O O Si O O O O O Si O O O O Si O Si O Si O O Si O O O Si O O O Si O Si Si Si Si Si O O O O O O O O O Si Si Si Si O Si O Si Hf O O O Hf Hf O O O O O O Hf Hf O O O O O O O O O O O O O O O Hf Hf O O Hf Hf O O Hf Hf O O O Hf O O Hf Hf Hf O Hf O O O O O Hf O O Hf Hf O Hf O O O O Hf Hf O O Hf Hf U U O U O U O O O O O O O O U O O U U O O U O O O O O O O O O O", "tags": "00010011011110000011101100110101000001010110010010111111110011111000000011221221212122212111122122222211211112222122112211212112221121111212111211111111111111111111111111111111", "positions_angstrom": [[3.497, 2.172, 6.476], [4.709, 10.22, 8.804], [0.591, 2.062, 8.838], [7.409, 2.554, 9.44], [2.102, 1.363, 6.487], [1.678, 7.81, 5.379], [0.812, 2.137, 10.437], [8.172, 1.244, 13.452], [9.574, 1.588, 8.495], [8.625, 0.688, 10.816], [6.902, 3.984, 9.953], [9.041, 5.52, 11.812], [5.55, 3.814, 10.807], [1.025, 2.388, 5.821], [9.637, 4.157, 6.57], [4.038, 8.484, 6.031], [7.383, 0.137, 8.446], [5.687, 0.768, 6.636], [4.498, 8.604, 10.756], [4.203, 4.516, 11.364], [9.938, 6.223, 10.638], [10.448, 8.305, 9.112], [4.604, 1.004, 9.767], [8.035, 4.55, 10.961], [1.365, 6.654, 7.759], [8.922, 6.267, 8.19], [8.074, 7.992, 10.225], [2.26, 7.677, 10.027], [2.509, 8.99, 6.137], [8.849, 9.23, 12.546], [2.26, 10.498, 5.611], [3.134, 1.126, 10.348], [4.19, 7.248, 8.407], [8.236, 1.189, 9.314], [9.948, 6.637, 5.844], [6.011, 10.142, 7.778], [7.526, 5.428, 6.15], [3.843, 7.374, 10.004], [5.747, 3.474, 6.551], [7.202, 3.398, 17.753], [4.978, 2.168, 7.091], [8.098, 6.696, 12.48], [2.886, 3.706, 10.854], [4.911, 2.234, 8.734], [9.001, 5.64, 6.698], [6.403, 8.81, 12.268], [5.216, 6.1, 6.511], [1.629, 1.094, 8.035], [2.272, 2.236, 11.144], [0.963, 3.523, 8.198], [5.114, 9.666, 11.793], [9.321, 7.191, 9.492], [7.019, 1.364, 14.602], [3.118, 0.741, 13.664], [7.818, 8.161, 11.857], [4.182, 6.012, 10.771], [4.048, 1.628, 14.614], [2.037, 0.016, 14.59], [6.573, 4.87, 8.604], [2.074, 9.091, 7.689], [7.254, 1.128, 16.249], [5.575, 0.558, 11.011], [9.981, 4.878, 12.949], [7.455, 2.619, 21.194], [9.024, 0.386, 12.362], [6.244, 4.941, 6.997], [4.938, 7.596, 7.039], [1.471, 7.997, 8.685], [6.199, 8.6, 7.311], [1.042, 6.544, 6.16], [1.518, 5.007, 5.876], [0.704, 3.779, 6.596], [9.917, 9.345, 21.395], [5.024, 5.418, 15.557], [6.255, 6.558, 23.806], [9.755, 4.035, 23.616], [6.081, 5.088, 17.307], [8.004, 5.443, 24.098], [8.0, 9.322, 25.552], [5.331, 2.909, 19.484], [6.254, 4.034, 23.614], [2.308, 8.586, 16.294], [2.754, 6.557, 23.808], [9.064, 7.512, 20.885], [4.504, 5.444, 24.098], [1.003, 0.195, 24.084], [8.007, 6.883, 25.618], [1.031, 5.097, 21.983], [9.753, 1.314, 23.798], [1.035, 0.003, 21.968], [6.149, 5.5, 19.564], [4.888, 3.214, 16.831], [1.927, 5.92, 16.734], [4.502, 9.323, 25.556], [4.504, 6.882, 25.621], [7.989, 10.168, 21.883], [6.251, 9.286, 23.603], [4.502, 4.069, 25.567], [9.754, 6.56, 23.796], [4.502, 1.627, 25.613], [9.754, 9.289, 23.601], [6.255, 8.033, 25.189], [4.581, 3.53, 14.657], [3.697, 1.454, 18.097], [2.754, 9.284, 23.602], [9.181, 3.958, 17.854], [2.835, 4.329, 21.444], [5.789, 0.43, 19.672], [2.965, 5.895, 20.213], [1.003, 5.443, 24.097], [9.754, 8.031, 25.183], [1.005, 4.069, 25.569], [1.003, 1.626, 25.615], [2.246, 6.066, 14.202], [2.754, 8.032, 25.189], [2.753, 1.31, 23.797], [9.804, 4.342, 15.897], [6.156, 9.659, 21.221], [9.754, 2.776, 25.196], [6.254, 2.776, 25.194], [7.544, 8.087, 15.124], [9.665, 0.156, 17.677], [8.002, 4.069, 25.571], [3.432, 8.105, 18.495], [2.752, 4.033, 23.613], [4.45, 0.13, 21.934], [5.816, 7.27, 17.489], [4.502, 0.194, 24.082], [0.999, 6.882, 25.618], [6.253, 1.31, 23.8], [2.881, 10.019, 17.774], [4.027, 1.467, 20.295], [8.003, 1.627, 25.617], [2.584, 9.148, 21.505], [9.606, 9.731, 19.48], [6.732, 8.198, 19.828], [0.909, 3.701, 17.956], [1.002, 9.322, 25.555], [9.723, 5.703, 21.318], [8.004, 0.197, 24.083], [7.941, 9.35, 17.564], [4.734, 5.27, 21.888], [5.931, 1.738, 17.826], [2.754, 2.776, 25.192], [0.382, 9.238, 14.191], [0.614, 5.287, 14.817], [2.593, 3.036, 19.93], [2.761, 3.508, 17.661], [4.49, 8.196, 21.158], [4.608, 6.862, 19.496], [0.039, 0.451, 12.84], [10.373, 7.098, 14.936], [1.268, 8.377, 12.913], [6.181, 10.485, 14.375], [1.126, 0.275, 17.614], [9.971, 7.453, 17.979], [3.97, 10.116, 12.831], [2.381, 1.853, 12.692], [8.347, 7.607, 18.727], [9.466, 4.962, 19.581], [4.337, 2.809, 21.806], [3.416, 6.937, 16.032], [6.369, 9.119, 15.978], [6.428, 2.857, 14.449], [2.543, 3.635, 15.687], [6.209, 3.901, 21.335], [4.233, 4.424, 12.957], [4.101, 5.376, 17.981], [9.875, 10.027, 15.602], [5.048, 10.143, 17.015], [7.917, 5.249, 22.002], [4.605, 8.045, 15.059], [1.036, 8.002, 21.346], [2.828, 10.276, 19.84], [7.996, 5.773, 17.487], [9.302, 1.982, 18.119]]}, "structure_after_r2SCAN": {"cell_angstrom": [10.5, 10.5, 31.0], "elements": "O O Si O Si O O O O O Si Si O O O O O O O Si O O Si O O O O O Si O O O O Si O Si O Si O O Si O O O Si O O O Si O Si Si Si Si Si O O O O O O O O O Si Si Si Si O Si O Si Hf O O O Hf Hf O O O O O O Hf Hf O O O O O O O O O O O O O O O Hf Hf O O Hf Hf O O Hf Hf O O O Hf O O Hf Hf Hf O Hf O O O O O Hf O O Hf Hf O Hf O O O O Hf Hf O O Hf Hf U U O U O U O O O O O O O O U O O U U O O U O O O O O O O O O O", "tags": "00010011011110000011101100110101000001010110010010111111110011111000000011221221212122212111122122222211211112222122112211212112221121111212111211111111111111111111111111111111", "positions_angstrom": [[3.497, 2.172, 6.476], [4.709, 10.22, 8.804], [0.591, 2.062, 8.838], [7.397, 2.531, 9.48], [2.102, 1.363, 6.487], [1.678, 7.81, 5.379], [0.819, 2.105, 10.448], [8.551, 1.352, 13.367], [9.574, 1.588, 8.495], [8.695, 0.634, 10.78], [6.864, 3.968, 9.929], [8.997, 5.518, 11.736], [5.504, 3.773, 10.765], [1.025, 2.388, 5.821], [9.637, 4.157, 6.57], [4.038, 8.484, 6.031], [7.383, 0.137, 8.446], [5.687, 0.768, 6.636], [4.492, 8.6, 10.78], [4.176, 4.521, 11.292], [9.93, 6.228, 10.612], [10.448, 8.305, 9.112], [4.615, 1.003, 9.761], [7.975, 4.56, 10.935], [1.365, 6.654, 7.759], [8.922, 6.267, 8.19], [8.07, 7.996, 10.213], [2.255, 7.708, 10.036], [2.509, 8.99, 6.137], [8.901, 9.201, 12.529], [2.26, 10.498, 5.611], [3.159, 1.11, 10.381], [4.19, 7.248, 8.407], [8.236, 1.189, 9.314], [9.948, 6.637, 5.844], [6.011, 10.142, 7.778], [7.526, 5.428, 6.15], [3.833, 7.393, 9.987], [5.747, 3.474, 6.551], [7.254, 3.477, 17.493], [4.978, 2.168, 7.091], [8.092, 6.683, 12.453], [2.843, 3.681, 10.907], [4.911, 2.234, 8.734], [9.001, 5.64, 6.698], [6.421, 8.802, 12.256], [5.216, 6.1, 6.511], [1.629, 1.094, 8.035], [2.271, 2.189, 11.174], [0.963, 3.523, 8.198], [5.136, 9.67, 11.786], [9.316, 7.203, 9.464], [7.352, 1.495, 14.451], [3.27, 0.804, 13.712], [7.836, 8.158, 11.841], [4.152, 6.0, 10.695], [4.35, 1.76, 14.387], [2.378, 0.188, 14.933], [6.573, 4.87, 8.604], [2.074, 9.091, 7.689], [7.586, 1.189, 16.091], [5.593, 0.557, 11.004], [9.959, 4.802, 12.817], [7.39, 2.757, 20.917], [9.205, 0.32, 12.278], [6.244, 4.941, 6.997], [4.938, 7.596, 7.039], [1.471, 7.997, 8.685], [6.199, 8.6, 7.311], [1.042, 6.544, 6.16], [1.518, 5.007, 5.876], [0.704, 3.779, 6.596], [9.818, 9.473, 21.05], [5.049, 5.586, 15.359], [6.176, 6.751, 23.445], [9.676, 4.228, 23.255], [6.149, 5.198, 17.115], [7.926, 5.635, 23.737], [7.922, 9.514, 25.191], [5.32, 3.032, 19.155], [6.176, 4.226, 23.253], [1.994, 8.459, 16.025], [2.676, 6.75, 23.447], [8.998, 7.604, 20.533], [4.426, 5.636, 23.737], [0.924, 0.388, 23.723], [7.929, 7.076, 25.257], [0.999, 5.299, 21.63], [9.675, 1.507, 23.437], [0.92, 0.209, 21.586], [6.192, 5.612, 19.26], [4.975, 3.384, 16.618], [1.867, 5.794, 16.504], [4.423, 9.515, 25.195], [4.426, 7.075, 25.26], [7.912, 10.351, 21.555], [6.173, 9.478, 23.242], [4.424, 4.262, 25.206], [9.676, 6.753, 23.435], [4.424, 1.82, 25.252], [9.676, 9.481, 23.24], [6.177, 8.225, 24.828], [4.857, 3.628, 14.478], [3.626, 1.612, 17.701], [2.676, 9.476, 23.241], [9.229, 3.968, 17.6], [2.781, 4.546, 21.088], [5.764, 0.597, 19.339], [2.901, 6.13, 19.83], [0.925, 5.636, 23.736], [9.676, 8.223, 24.822], [0.926, 4.262, 25.208], [0.925, 1.819, 25.254], [2.275, 5.986, 14.013], [2.676, 8.224, 24.828], [2.675, 1.502, 23.436], [9.757, 4.296, 15.605], [6.102, 9.831, 20.915], [9.676, 2.969, 24.835], [6.175, 2.968, 24.834], [7.42, 8.03, 14.881], [9.51, 0.268, 17.399], [7.924, 4.261, 25.21], [3.612, 8.294, 17.907], [2.674, 4.226, 23.252], [4.364, 0.326, 21.564], [6.079, 7.38, 17.313], [4.424, 0.386, 23.721], [0.921, 7.074, 25.257], [6.175, 1.503, 23.439], [2.773, 10.169, 17.192], [3.968, 1.593, 19.901], [7.925, 1.819, 25.256], [2.459, 9.411, 21.123], [9.387, 9.863, 19.182], [6.553, 8.308, 19.655], [0.905, 3.576, 17.533], [0.924, 9.514, 25.194], [9.656, 5.804, 21.014], [7.925, 0.389, 23.722], [7.894, 9.363, 17.251], [4.642, 5.484, 21.506], [5.981, 1.832, 17.546], [2.675, 2.968, 24.831], [0.599, 9.208, 14.209], [0.63, 5.183, 14.565], [2.59, 3.277, 19.516], [2.784, 3.646, 17.366], [4.332, 8.376, 20.842], [4.599, 7.078, 19.257], [0.256, 0.234, 12.694], [10.415, 7.007, 14.611], [1.762, 8.466, 13.108], [6.455, 10.67, 14.137], [0.984, 0.235, 17.39], [9.911, 7.617, 17.763], [4.034, 10.119, 12.881], [2.381, 1.791, 12.735], [8.223, 7.626, 18.389], [9.512, 5.003, 19.3], [4.246, 2.993, 21.425], [3.342, 6.944, 15.806], [6.374, 9.227, 15.672], [6.732, 2.986, 14.343], [2.659, 3.6, 15.423], [6.14, 4.045, 20.985], [4.286, 4.53, 12.879], [4.137, 5.607, 17.702], [9.854, 9.997, 15.376], [5.197, 10.432, 16.682], [7.822, 5.374, 21.643], [4.466, 8.221, 14.993], [0.977, 8.212, 20.939], [2.826, 10.414, 19.397], [8.095, 5.812, 17.196], [9.301, 2.056, 18.059]]}, "run_times": ["melt and quench of 2 cells with the learned potential PET-MAD, 64 runs (176 atoms): 2,322 to 5,152 s each on 4 vCPUs (AMD EPYC, Intel Xeon).", "r²SCAN relaxation, 127 runs (176 atoms): 468 to 9,899 s each on 16 vCPUs (AMD EPYC, Intel Xeon).", "HSE06 single point, 4 runs (176 atoms): 691 to 1,403 s each on 16 vCPUs (AMD EPYC, Intel Xeon)."]}